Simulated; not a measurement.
{"formula": "Mg2MnRh9", "space_group": "P4/mmm", "property": "electric field gradients and quadrupole couplings", "method": {"name": "r²SCAN", "program": "dft", "known_error": "In our tests on 74 crystals, none a known magnet or with a U, 83 quadrupole couplings lay typically 10% from the measured ones, but small ones can be far off, and in four salts with nearly degenerate d orbitals Fe's Mössbauer splittings were mostly 1.6 to 3 times too large."}, "notes": ["The gradients are for atoms at rest. Vzz is the tensor's principal value of largest size. A coupling is the size of eQVzz/h, for the isotope's tabulated quadrupole moment Q (Stone, IAEA, INDC(NDS)-0833, 2021). A site's number counts its element's sites in the structure's order.", "The gradients are those of the magnetic state, whose order, uneven filling of the orbitals or slight distortion can give a site a gradient or an asymmetry that the structure's symmetry forbids. Where it makes a site's atoms differ, the largest is given. An NQR line leaves out the hyperfine field of that order, which would split it.", "The remaining notes are on the crystal's structure and ground state.", "r²SCAN can give a metal moments that are too large, or that the real one lacks, and can choose the wrong order."], "caution": "Some of these results are doubtful; see the notes after them.", "values": {"sites": {"Mg": {"Vzz_1e21_V_per_m2": 0.04}, "Mn": {"Vzz_1e21_V_per_m2": -0.65, "asymmetry": 0.0, "Vzz_axis": "along c", "isotope": "55Mn", "quadrupole_coupling_size_MHz": 5.18, "highest_NQR_line_MHz": 1.56}, "Rh1": {"Vzz_1e21_V_per_m2": null}, "Rh2": {"Vzz_1e21_V_per_m2": -1.56, "asymmetry": 0.75}, "Rh3": {"Vzz_1e21_V_per_m2": -2.18, "asymmetry": 0.0}, "Rh4": {"Vzz_1e21_V_per_m2": null}}}, "structure": {"cell": {"a": 3.821, "c": 11.548}, "sites": [["Mg", "2g", 0, 0, 0.3326], ["Mn", "1a", 0, 0, 0], ["Rh", "1c", 0.5, 0.5, 0], ["Rh", "2e", 0, 0.5, 0.5], ["Rh", "2h", 0.5, 0.5, 0.3308], ["Rh", "4i", 0, 0.5, 0.163]], "relaxed_in": "r²SCAN", "starting_structure": "a calculated one from the Alexandria database"}, "ground_state": {"method": "r²SCAN", "program": "dft", "energy_above_hull_meV_per_atom": 53, "magnetic_order": "ferromagnetic", "kind_of_order_is_decided_in_this_method": false}, "notes_on_the_results": {"notes": ["In 10²¹ V/m², Vzz comes out as −0.71 (asymmetry 0.00) at Rh1 and −0.44 (asymmetry 0.52) at Rh4. That isn't given as a value, since it changes much with the k-points.", "By Löwdin's projections, Mn's d orbitals hold 5.50 electrons, and dxy + dx²−y² − (dxz + dyz)/2 − dz² is −0.03, with z along the axis of Vzz. These counts move charge from anions to cations, so they compare only between sites with like neighbours, and to about 0.03 electron. A positive imbalance makes Vzz more positive, but uneven p orbitals, which aren't counted, often outweigh it.", "At Mg, Rh2 and Rh3, a coarser mesh of k-points may change the gradient by up to a quarter, or by 0.04 × 10²¹ V/m² where it is small.", "At Mg the asymmetry comes out as 0.00, and 25Mg's coupling and highest NQR line as 0.177 and 0.053 MHz. Only Vzz is given as a value, and it shows only that the gradient is near zero, since in a metal so small a one may be mostly the k-mesh's noise.", "The remaining notes are on the crystal's structure and ground state.", "The magnetic order is undecided, since the lowest states are too close to rank with confidence."]}, "run_times": {"this_property": ["r²SCAN single point with electric field gradients, 2 runs (12 atoms, spin-polarised): 39 s (486 k-points) and 1.8 min (1,152 k-points) on 16 vCPUs (Intel Xeon).", "r²SCAN single point (12 atoms, 648 k-points, spin-polarised): 23 s on 16 vCPUs (AMD EPYC).", "Together these used 45 vCPU-minutes."]}}